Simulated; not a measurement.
{"formula": "RhV4S8", "space_group": "P-1", "property": "magnetic moments under pressure", "method": {"name": "r²SCAN, from cells of slightly less and more volume with the shape and atoms relaxed, at 0 K", "program": "dft", "known_error": "In our tests of r²SCAN on three strongly magnetic metals, the net moment's fall with pressure was within 12% of the measured one in two of them, but three times too small in YFe₂, and in 29 crystals whose d ln m/d ln V was 1 or more, another meta-GGA found no magnetic order in half, and typically differed by a factor of two in the rest."}, "notes": ["The remaining notes are on the crystal's structure and ground state.", "r²SCAN can give a metal moments that are too large, or that the real one lacks, and can choose the wrong order."], "caution": "The crystal's structure or ground state is in some doubt; see the notes after the results.", "structure": {"cell": {"a": 6.446, "b": 6.558, "c": 6.759, "alpha": 104.55, "beta": 106.05, "gamma": 116.4}, "sites": [["Rh", "1a", 0, 0, 0], ["V", "2i", 0.2121, 0.7058, 0.4834], ["V", "2i", 0.2365, 0.7217, 0.9772], ["S", "2i", 0.2138, 0.4492, 0.1692], ["S", "2i", 0.2186, 0.4478, 0.6657], ["S", "2i", 0.2856, 0.027, 0.8274], ["S", "2i", 0.3049, 0.0186, 0.3218]], "relaxed_in": "r²SCAN", "starting_structure": "a calculated one from the Alexandria database"}, "values": {"log_moment_slope_with_log_volume": 0.81, "hydrostatic_bulk_modulus_GPa": 72.3}, "ground_state": {"method": "r²SCAN", "program": "dft", "energy_above_hull_meV_per_atom": 18, "magnetic_order": "antiferromagnetic"}, "notes_on_the_results": {"notes": ["With 2% less and more volume (steps of 0.02 in ln V), and the shape and atoms relaxed, in the same magnetic order, the pressure changes by +1.49 and −1.40 GPa, which is a bulk modulus of 72.3 GPa. Each 1% of volume changes a by 0.31%, b by 0.32% and c by 0.43%, and the angles too.", "The integral of the spin density's size, which is 0.60 μB per atom, changes by −1.69% when squeezed and by +1.54% when stretched, so d ln m/d ln V is 0.81.", "The remaining notes are on the crystal's structure and ground state.", "The crystal's relaxation began in space group C2/m with 13 atoms in the primitive cell, and didn't keep that symmetry.", "The ground state's bands, in r²SCAN, touch or overlap only slightly, and that functional can close a real gap."]}, "run_times": {"this_property": ["r²SCAN relaxation in a fixed cell, 9 runs (26 atoms, 216 k-points, spin-polarised): from 69 s (4 steps) to 7.0 min (6 steps) on 16 vCPUs, summing to 24 min."]}}